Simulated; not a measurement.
{"material": "A free film of antipolar orthorhombic (Pbca) Hf0.5Zr0.5O2 with (100) faces, 6 layers of cations thick, at its crystal's own lattice, with 2 × (HCl taken up) on each face of the cell", "series": ["A free film of antipolar orthorhombic (Pbca) Hf0.5Zr0.5O2 with (100) faces, 6 layers of cations thick, at its crystal's own lattice, with both faces ended alike. What changes is the ending.", "A free film of Hf0.5Zr0.5O2 with faces that come from the fluorite cube's {100}, 6 layers of cations thick, at its crystal's own lattice, with 2 × (HCl taken up) on each face of the cell. What changes is the phase and its face.", "A free film of a compound in the phase antipolar orthorhombic (Pbca) with (100) faces, 6 layers of cations thick, at its crystal's own lattice, with 2 × (HCl taken up) on each face of the cell. What changes is the compound.", "A free film of antipolar orthorhombic (Pbca) Hf0.5Zr0.5O2 with (100) faces, 6 layers of cations thick, at its crystal's own lattice, with n × (HCl taken up) on each face of the cell. What changes is the number n."], "method": "Plane-wave PAW DFT in VASP 6.6.1, with static nuclei and a 600 eV cutoff, on a neutral periodic film of Zr6Hf6O24Cl4H4 with 14 Å of vacuum and a dipole correction. It was cut from the crystal's r²SCAN+rVV10 structure (indexed on a cell of 10.023, 5.238 and 5.063 Å at 90.0°, 90.0° and 90.0°), with a face of 5.063 × 5.238 Å at 90.0°. Hf and Zr fill alternate planes, which cross the film. Energies are on a 2×2 k-mesh that is shifted off Γ. Levels are on a 2×2 one with Γ, which can miss a band's edge, and so are HSE06's energies, as differences from r²SCAN+rVV10's. One-shot HSE06 is HSE06's energy and levels on r²SCAN+rVV10's orbitals, without self-consistency. There is no vibrational energy, substrate or electrode. The learned potential PET-MAD, with an electrostatic term of ours, relaxed 483 arrangements of a face on 1 cut of the crystal, with the inside held, and then 12 whole films. With its steps, r²SCAN+rVV10 relaxed 1 structure. No larger cell was searched, and no other phase unless the film fell into it. Every atom was free, with no symmetry. The other functionals' values are single points on that structure and on its crystal's. By our own marks, a film keeps its phase if at most a twentieth of its middle layers' bonds break, as few are new, and as vectors they lie within 0.35 Å of the crystal's on average. A bond that moves by over 1.2 Å counts as broken.", "known_errors": ["We have no measured energy for this sort of ending.", "The crystals' ionisation energies in HSE06, one-shot or self-consistent, against 9 from photoemission on oxides and GaN: 7% off on average (our mark is 10%), and 3 are too large in size; the changes between them are 71% off (mark 50%), and 24 of 27 go the right way. This missed our marks.", "A search with twice the effort, from another seed, found a lower form, by over 0.02 J/m², in 3 of 34 films with an ending or moved ions that keep their phase. The largest gain was 0.09 J/m², or 8% of their mean surface energy.", "The records give the forms so found, but a film with no such start may have missed as much.", "With hydrogen on the faces, the levels depend on which of several nearly tied arrangements is lowest. In 33 of our first 94 watered films with several forms, those within 0.1 eV of each other differed by over 0.5 eV in the vacuum's step, and by up to 1.9 eV, or 30% of an ionisation energy.", "In PBEsol, Quantum ESPRESSO's energies for each area differ from VASP's by 1.1% on average, in 82 of our bare films.", "On average over the 306 of our bare Hf0.5Zr0.5O2 films that had both, one-shot HSE06 differs from self-consistent HSE06 by 0.2% in the energy for each area, +0.05 eV (+0.6%) in the ionisation energy and +0.13 eV (+2.4%) in the gap."], "doubts": ["Some of these results are doubtful; see the notes after them."], "thickness_at_the_crystal's_density_nm": 1.5, "r²SCAN+rVV10_phase": "Of the 40 bonds that its middle has as cut, it has broken 0, and it has made 0 new. As vectors they lie 0.01 Å from the crystal's. The coordination there is 6.9. So it keeps its phase.", "energies": {"about": "The film's energy over that of its crystal and the gases, for the area of its two faces, so it's their mean. The cell takes up 4 HCl, as free molecules at 0 K.", "surface_energy_J_per_m2": {"r²SCAN+rVV10": -0.243, "r²SCAN": -0.22, "PBEsol": -0.257, "LDA": -0.525, "one-shot HSE06": -0.138, "HSE06": -0.144}, "the_compound's_usual_phase": "monoclinic (P2₁/c)", "the_film's_energy_over_that_phase's_crystal_and_the_gases_meV_per_cation": {"r²SCAN+rVV10": -45.4, "r²SCAN": -19.8, "PBEsol": -29.9, "LDA": -118.0, "one-shot HSE06": 16.6, "HSE06": 15.7}, "its_own_crystal's_part_of_that_meV_per_cation": {"r²SCAN+rVV10": 21.6, "r²SCAN": 40.9, "PBEsol": 40.9, "LDA": 26.8, "one-shot HSE06": 54.8, "HSE06": 55.4}, "coverage": "7.54 × (HCl taken up) per nm²", "energy_of_the_change_from_the_bare_film_eV": {"for": "each (HCl taken up)", "r²SCAN+rVV10": -2.05, "r²SCAN": -1.825, "PBEsol": -1.727, "LDA": -2.133, "one-shot HSE06": -1.644, "HSE06": -1.645, "methods_agree_on_the_sign": "yes"}}, "r²SCAN+rVV10_stress": {"about": "The film's stress beyond its crystal's, as the mean of its two faces. It's positive where a face would shrink, and x is along the cell's first axis.", "surface_stress_N_per_m": {"xx": -1.83, "yy": -2.46, "xy": 0.01}}, "levels_eV": {"the_top's_vacuum_over_the_bottom's": {"r²SCAN+rVV10": 0.0, "r²SCAN": 0.0, "PBEsol": 0.0, "LDA": 0.0, "HSE06": 0.0}, "about_the_edges": "Against the vacuum beside each face. The film's own edges are its last filled and first empty levels, wherever in the film they lie. The crystal's edges are those of the bulk, placed by the mean potential at the middle layers' cations, so they leave out surface states and confinement.", "the_film's_own_edges": {"r²SCAN+rVV10": {"top": {"ionisation_energy": 8.05, "electron_affinity": 4.29}, "bottom": {"ionisation_energy": 8.05, "electron_affinity": 4.29}, "gap": 3.77}, "one-shot HSE06": {"top": {"ionisation_energy": 8.68, "electron_affinity": 3.82}, "bottom": {"ionisation_energy": 8.68, "electron_affinity": 3.81}, "gap": 4.86}, "HSE06": {"top": {"ionisation_energy": 8.64, "electron_affinity": 3.94}, "bottom": {"ionisation_energy": 8.63, "electron_affinity": 3.94}, "gap": 4.7}}, "the_crystal's_edges": {"r²SCAN+rVV10": {"top": {"ionisation_energy": 8.86, "electron_affinity": 4.38}, "bottom": {"ionisation_energy": 8.85, "electron_affinity": 4.38}, "gap": 4.48}, "one-shot HSE06": {"top": {"ionisation_energy": 9.61, "electron_affinity": 3.91}, "bottom": {"ionisation_energy": 9.61, "electron_affinity": 3.91}, "gap": 5.71}, "HSE06": {"top": {"ionisation_energy": 9.65, "electron_affinity": 4.03}, "bottom": {"ionisation_energy": 9.65, "electron_affinity": 4.03}, "gap": 5.62}}, "change_in_the_crystal's_ionisation_energy_from_the_bare_film_as_the_faces'_mean": {"r²SCAN+rVV10": 1.02, "one-shot HSE06": 1.01, "HSE06": 1.06, "methods_agree_on_the_sign": "yes"}}, "r²SCAN+rVV10_structure": {"about": "Coordinations are Hoppe's effective ones, with their weighted bond lengths. An anion's charge is Bader's, with its hydrogens'. A face's anions are those down to 1.2 Å under its outer layer of cations.", "space_group_within_0.05_A": "P2_1", "its_cut_leaves_two_like_faces": true, "the_crystal": {"coordination": 6.9, "bond_A": 2.141, "bader_charge_e": 2.67, "anions": ["8 O on 3 cations at 2.11 Å, -1.33 e", "8 O on 4 cations at 2.18 Å, -1.34 e"]}, "layers_of_cations_from_the_top": {"coordination": [6.7, 6.8, 6.9, 6.9, 6.8, 6.7], "bond_A": [2.216, 2.14, 2.141, 2.141, 2.14, 2.216], "bader_charge_e": [2.62, 2.67, 2.67, 2.67, 2.67, 2.62]}, "spacings_between_them_A": [2.301, 2.697, 2.314, 2.697, 2.301], "their_changes_from_the_crystal's_percent": [-0.5, -0.1, 0.0, -0.1, -0.5], "each_face's_anions_and_any_foreign_ones_inside": {"top": ["2 Cl on 1 cation at 2.40 Å, -0.63 e", "2 O on 4 cations at 2.17 Å, -1.33 e", "2 OH on 2 cations at 2.16 Å, -0.67 e"], "bottom": ["2 Cl on 1 cation at 2.40 Å, -0.63 e", "2 O on 4 cations at 2.17 Å, -1.33 e", "2 OH on 2 cations at 2.16 Å, -0.67 e"]}, "cell_A": [[5.063, 0.0, 0.0], [0.0, 5.238, 0.0], [0.0, 0.0, 31.0]], "fractional_positions": {"Cl": "0.6678 0.9465 0.7742; 0.1664 0.5698 0.7719; 0.3285 0.0699 0.2282; 0.8271 0.4469 0.2258", "H": "0.1912 0.0608 0.7526; 0.6867 0.4470 0.7521; 0.8079 0.9473 0.2479; 0.3033 0.5610 0.2475", "O": "0.1553 0.1013 0.7226; 0.6513 0.4058 0.7222; 0.9954 0.7328 0.6689; 0.4918 0.7673 0.6689; 0.9976 0.2554 0.6541; 0.4949 0.2437 0.6541; 0.8677 0.8794 0.5944; 0.3649 0.6288 0.5936; 0.3664 0.1287 0.5682; 0.8688 0.3795 0.5673; 0.0015 0.7607 0.5075; 0.4979 0.7379 0.5074; 0.9968 0.2379 0.4927; 0.4933 0.2607 0.4926; 0.6257 0.8795 0.4327; 0.1281 0.6289 0.4318; 0.1297 0.1289 0.4065; 0.6268 0.3794 0.4057; 0.4972 0.7555 0.3459; 0.9999 0.7439 0.3459; 0.0028 0.2674 0.3311; 0.4993 0.2330 0.3311; 0.8434 0.9060 0.2778; 0.3393 0.6014 0.2774", "Zr": "0.7525 0.0316 0.6991; 0.7419 0.5325 0.6242; 0.7431 0.0332 0.5375; 0.7516 0.5333 0.4626; 0.7528 0.0327 0.3759; 0.7422 0.5318 0.3009", "Hf": "0.2542 0.4672 0.6980; 0.2410 0.9666 0.6245; 0.2426 0.4650 0.5372; 0.2520 0.9651 0.4628; 0.2536 0.4668 0.3755; 0.2406 0.9674 0.3020"}}, "notes_on_the_results": {"doubts": ["The bare film that its change counts from is only metastable, 0.36 J/m² over one that has left the phase, in r²SCAN+rVV10."]}, "run_times": ["a crystal's r²SCAN+rVV10 relaxation in VASP, with steps from PET-MAD, 2 runs (12 to 24 atoms): 255 to 776 s each on 16 vCPUs (AMD EPYC).", "a search of the faces with the learned potential PET-MAD, 5 runs (36 to 44 atoms): 137 to 220 s each on 16 vCPUs (AMD EPYC, Intel Xeon).", "a film's r²SCAN+rVV10 relaxation in VASP, with steps from PET-MAD, 5 runs (36 to 44 atoms): 501 to 788 s each on 16 vCPUs (AMD EPYC, Intel Xeon).", "relaxations with the learned potential PET-MAD, 7 runs (36 to 44 atoms): 37 to 100 s each on 8 vCPUs (AMD EPYC, Intel Xeon).", "a film's single points in VASP, in r²SCAN+rVV10, r²SCAN, PBEsol and the LDA, with Bader's charges by critic2, 2 runs (36 to 44 atoms): 610 to 619 s each on 16 vCPUs (AMD EPYC).", "a film's one-shot HSE06 single point in VASP, after one in r²SCAN+rVV10, 2 runs (36 to 44 atoms): 341 to 560 s each on 16 vCPUs (Intel Xeon).", "a film's HSE06 single point in VASP, after one in r²SCAN+rVV10, 2 runs (36 to 44 atoms): 1,711 to 2,390 s each on 32 vCPUs (Intel Xeon).", "a crystal's single points in VASP, in r²SCAN+rVV10, r²SCAN, PBEsol and the LDA, with Bader's charges by critic2 (24 atoms): 262 s on 8 vCPUs (Intel Xeon).", "a crystal's one-shot HSE06 single point in VASP, after one in r²SCAN+rVV10, 2 runs (24 atoms): 183 to 281 s each on 16 vCPUs (AMD EPYC, Intel Xeon).", "a crystal's HSE06 single point in VASP, after one in r²SCAN+rVV10, 3 runs (12 to 24 atoms): 929 to 4,930 s each on 32 vCPUs (AMD EPYC).", "a crystal's single points in VASP, in r²SCAN+rVV10, r²SCAN, PBEsol and the LDA, with Bader's charges by critic2, 2 runs (12 to 24 atoms): 322 to 505 s each on 16 vCPUs (AMD EPYC).", "a crystal's one-shot HSE06 single point in VASP, after one in r²SCAN+rVV10 (12 atoms): 210 s on 8 vCPUs (AMD EPYC).", "a molecule's r²SCAN+rVV10 relaxation in VASP, and its single points in the other functionals (2 atoms): 239 s on 16 vCPUs (AMD EPYC)."]}